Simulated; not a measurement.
{"formula": "SrAg3Ge", "space_group": "I4mm", "property": "plasma frequency and Fermi velocity", "method": {"name": "r²SCAN", "program": "The DFT code and BoltzTraP2 26.3.1", "known_error": "In our tests on 28 metals, its plasma frequencies missed the measured ones by 13% in the median and were mostly too high, most of all in the magnets Fe and FeSn, at 1.7 and 2.6 times the measured."}, "notes": ["BoltzTraP2 interpolated the bands from 180 irreducible k-points. The sums over the Fermi surface are at 300 K, without spin–orbit coupling. The plasma frequency is Drude's, unscreened. All electrons are taken to have one mean free path λ, which isn't calculated. Correlations that make electrons heavier are left out."], "caution": "The crystal's structure or ground state is in some doubt; see the notes after the results.", "structure": {"cell": {"a": 4.784, "c": 9.884}, "sites": [["Sr", "2a", 0, 0, 0], ["Ag", "2a", 0, 0, 0.3864], ["Ag", "4b", 0, 0.5, 0.2413], ["Ge", "2a", 0, 0, 0.6442]], "relaxed_in": "r²SCAN", "starting_structure": "a calculated one from the Alexandria database"}, "values": {"plasma_frequency_eV": 3.96, "rms_fermi_velocity_1e5_m_per_s": 5.83, "resistivity_times_mean_free_path_1e-16_ohm_m2": 19.9, "lowest_plasma_frequency_eV": 3.73, "highest_plasma_frequency_eV": 4.39, "resistivity_times_mean_free_path_along_best_axis_1e-16_ohm_m2": 16.6, "resistivity_times_mean_free_path_along_worst_axis_1e-16_ohm_m2": 22.2}, "ground_state": {"method": "r²SCAN", "program": "dft", "energy_above_hull_meV_per_atom": 84, "magnetic_order": "none"}, "notes_on_the_results": {"notes": ["The plasma frequency is 3.73 eV in the ab plane and 4.39 along c, with a root mean square of 3.96. On their own k-mesh, these sums have 0.40 states per eV and atom at the Fermi level.", "The resistivity times λ is 22.2 × 10⁻¹⁶ Ω m² in the ab plane and 16.6 along c, with a harmonic mean of 19.9.", "The remaining notes are on the crystal's structure and ground state.", "Another structure of this formula, one built by analogy with a form of SrAu₃Ge, in space group P4/nmm, lies 32 meV per atom below the crystal."]}, "run_times": {"this_property": ["r²SCAN single point with band energies, 3 runs (5 atoms, 400 k-points): from 15 s (bands at 84 k-points) to 1.7 min (bands at 320 k-points) on 4 vCPUs (Intel Xeon), summing to 2.3 min.", "BoltzTraP2, band interpolation and Boltzmann transport, 2 runs (5 atoms): 12 s (4 bands, 84 irreducible k-points) and 12 s (3 bands, 180 irreducible k-points) on 4 vCPUs (AMD EPYC).", "Together these used 11 vCPU-minutes."]}}